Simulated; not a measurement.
{"formula": "Nb2V2CoNi", "space_group": "Amm2", "property": "relaxed structure and formation energy", "method": {"name": "r²SCAN", "program": "dft", "known_error": "On magnetic metals in our tests, it missed measured formation enthalpies by 0.08 eV per atom and volumes by 2% on average. Its competing phases and elements may have used any of our builds. Put on one zero, their energies agreed within 0.13 meV per atom in nine of ten, but about one magnetic run in fifty ended in another state."}, "notes": ["A learned potential took the relaxation's first steps, and DFT finished it. No distortion of lower symmetry was looked for, except any that an order of spins or orbitals brings, so the crystal may be unstable against one.", "The hull is built from a list of measured and predicted phases of these elements, in the same method. Most of those were relaxed by a learned potential and then loosely by DFT, which in a few left the potential's cell as it was.", "In our tests the cohesive energies of 22 transition metals missed by 0.4 eV per atom on average, and a compound carries its elements' errors in proportion.", "The states at the Fermi level are averaged over about 0.1 eV.", "A label such as Nb1 counts that element's sites, in the structure's order.", "Our list of phases has no other structure of this formula, so none was compared.", "r²SCAN puts the magnetic metals Cr, Fe and Co too low in energy beside many of their compounds, so one that has been made can seem unstable, most of all where that element is among its competing phases. In our tests, the formation energies of CoSb, Co₂P, Zr₂Co, HfCo₂, FeGe, FeSi and Cr₃Si lay about 0.1 to 0.2 eV per atom above measured ones, but those of Pt's alloys with Cr or Fe (CrPt₃, FePt, FePt₃ and Fe₃Pt) lay about as far below.", "r²SCAN can give a metal moments that are too large, or that the real one lacks, and can choose the wrong order."], "values": {"formation_energy_eV_per_atom": -0.143, "energy_above_hull_meV_per_atom": 24, "cohesive_energy_eV_per_atom": 5.41, "band_gap_eV": 0.0, "states_at_fermi_level_per_eV_per_atom": 0.93, "unenhanced_sommerfeld_coefficient_mJ_per_K2_per_mol_of_atoms": 2.18, "density_g_per_cm3": 8.1, "volume_Å3_per_atom": 13.86, "magnetic_order": "antiferromagnetic", "kind_of_order_is_decided_in_this_method": true, "net_moment_μB_per_formula_unit": 0.0, "dimensions_of_bonding": 3, "is_polar": true, "nearest_neighbours_Å": {"V–Co": 2.33, "Ni–Ni": 2.4, "V–V": 2.4, "Nb–Ni": 2.74}, "neighbours": {"Nb1": "2 Ni at 2.78 Å, 3 Co (2 at 2.85 and 1 at 2.91 Å), 7 V at 2.87 to 2.93 Å and 4 Nb (1 at 2.98, 2 at 2.99 and 1 at 3.11 Å)", "Nb2": "4 Ni (2 at 2.74 and 2 at 2.99 Å), 3 Co (1 at 2.82 and 2 at 2.89 Å), 5 V (1 at 2.84, 2 at 2.88 and 2 at 2.89 Å) and 4 Nb (2 at 2.98 and 2 at 2.99 Å)", "V1 and V3": "4 V at 2.40 to 2.49 Å, 2 Co at 2.49 to 2.50 Å and 6 Nb at 2.84 to 2.93 Å [icosahedron]", "V2": "2 Co at 2.33 Å, 4 Ni at 2.45 Å and 6 Nb (4 at 2.88 and 2 at 2.92 Å) [icosahedron]", "Co": "4 V (1 at 2.33, 2 at 2.49 and 1 at 2.50 Å), 2 Ni at 2.47 Å and 6 Nb at 2.82 to 2.91 Å [icosahedron]", "Ni": "2 Ni at 2.40 and 2.50 Å, 2 V at 2.45 Å, 2 Co at 2.47 Å and 6 Nb (2 at 2.74, 2 at 2.78 and 2 at 2.99 Å) [icosahedron]"}, "shortest_distances_of_other_pairs_Å": {"Co–Co": 3.93}, "lowest_mixture_of_other_formulas": [{"formula": "V3Co", "space_group": "Pm-3n", "share_of_atoms": 0.444, "formation_energy_eV_per_atom": -0.16, "structure_is_from": "the Materials Project"}, {"formula": "Nb2Ni", "space_group": "I4/mcm", "share_of_atoms": 0.3, "formation_energy_eV_per_atom": -0.169, "structure_is_by_analogy": true}, {"formula": "Nb7Ni6", "space_group": "R-3m", "share_of_atoms": 0.144, "formation_energy_eV_per_atom": -0.21, "structure_is_from": "the Materials Project"}, {"formula": "NbCo", "space_group": "Pm-3m", "share_of_atoms": 0.111, "formation_energy_eV_per_atom": -0.127, "structure_is_from": "the Materials Project"}], "energy_above_that_mixture_meV_per_atom": 24}, "structure": {"cell": {"a": 8.001, "b": 4.906, "c": 8.471}, "sites": [["Nb", "4c", 0.1943, 0, 0], ["Nb", "4c", 0.3141, 0, 0.3337], ["V", "2a", 0, 0, 0.4909], ["V", "2b", 0.5, 0, 0.8107], ["V", "4d", 0, 0.2479, 0.2463], ["Co", "4c", 0.2547, 0, 0.6615], ["Ni", "4e", 0.5, 0.2449, 0.0624]], "relaxed_in": "r²SCAN", "before_relaxation": {"source": "a calculated one, made by putting other elements into a structure from the Materials Project or the Crystallography Open Database and relaxing it with the learned potential PET-OMat", "space_group": "Amm2", "cell": {"a": 8.017, "b": 4.956, "c": 8.498}, "sites": [["Nb", "4c", 0.1941, 0, 0], ["Nb", "4c", 0.3144, 0, 0.3344], ["V", "2a", 0, 0, 0.4934], ["V", "2b", 0.5, 0, 0.8123], ["V", "4d", 0, 0.2481, 0.2481], ["Co", "4c", 0.2544, 0, 0.6625], ["Ni", "4e", 0.5, 0.2441, 0.064]]}}, "notes_on_the_results": {"notes": ["The formation energy is relative to bcc Nb, bcc V, ferromagnetic fcc Co (lower in r²SCAN than its usual form) and ferromagnetic fcc Ni."]}, "run_times": {"relaxation_and_ground_state": ["The learned potential PET-OMat, first guess at the structure, which DFT may not use (12 atoms): 12 s on 4 vCPUs (AMD EPYC).", "r²SCAN single point (12 atoms, 75 k-points, spin-polarised): 1.9 min on 4 vCPUs (AMD EPYC).", "r²SCAN relaxation, 2 runs (spin-polarised, 6 steps): 43 s (12 atoms, 256 k-points) and 1.9 min (24 atoms, 128 k-points) on 16 vCPUs (AMD EPYC).", "r²SCAN single point (12 atoms, 288 k-points, light settings): 23 s on 4 vCPUs (AMD EPYC).", "r²SCAN single point, 15 runs (spin-polarised): from 16 s (12 atoms, 288 k-points, light settings) to 1.9 min (24 atoms, 300 k-points) on 16 vCPUs (AMD EPYC), summing to 12 min.", "r²SCAN single point with band energies (24 atoms, 300 k-points, bands at 138 k-points, spin-polarised): 2.7 min on 16 vCPUs (AMD EPYC).", "Together these used 4.8 vCPU-hours."]}}